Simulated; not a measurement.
{"formula": "Hf5Zr5Sb6", "space_group": "Amm2", "property": "electric field gradients and quadrupole couplings", "method": {"name": "r²SCAN", "program": "dft", "known_error": "In our tests on 74 crystals, none a known magnet or with a U, 83 quadrupole couplings lay typically 10% from the measured ones, but small ones can be far off, and in four salts with nearly degenerate d orbitals Fe's Mössbauer splittings were mostly 1.6 to 3 times too large."}, "notes": ["The gradients are for atoms at rest. Vzz is the tensor's principal value of largest size. A coupling is the size of eQVzz/h, for the isotope's tabulated quadrupole moment Q (Stone, IAEA, INDC(NDS)-0833, 2021). A site's number counts its element's sites in the structure's order.", "Spin–orbit coupling is left out, which can move the gradients at and beside Hf and Sb. In our tests it moved some heavy elements' by next to nothing, and Bi's in Bi₂Se₃ by over half.", "The gradients are those of the magnetic state, whose order, uneven filling of the orbitals or slight distortion can give a site a gradient or an asymmetry that the structure's symmetry forbids. Where it makes a site's atoms differ, the largest is given. An NQR line leaves out the hyperfine field of that order, which would split it."], "caution": "The crystal's structure or ground state is in some doubt; see the notes after the results.", "values": {"sites": {"Hf1": {"Vzz_1e21_V_per_m2": -8.05, "asymmetry": 0.15, "isotope": "177Hf", "quadrupole_coupling_size_MHz": 656, "highest_NQR_line_MHz": 140}, "Hf2": {"Vzz_1e21_V_per_m2": -8.94, "asymmetry": 0.09, "isotope": "177Hf", "quadrupole_coupling_size_MHz": 729, "highest_NQR_line_MHz": 156}, "Zr1": {"Vzz_1e21_V_per_m2": -3.12, "asymmetry": 0.12, "isotope": "91Zr", "quadrupole_coupling_size_MHz": 13.3, "highest_NQR_line_MHz": 3.97}, "Zr2": {"Vzz_1e21_V_per_m2": -3.08, "asymmetry": 0.22, "isotope": "91Zr", "quadrupole_coupling_size_MHz": 13.1, "highest_NQR_line_MHz": 3.9}, "Zr3": {"Vzz_1e21_V_per_m2": -3.02, "asymmetry": 0.16, "isotope": "91Zr", "quadrupole_coupling_size_MHz": 12.9, "highest_NQR_line_MHz": 3.84}, "Sb1": {"Vzz_1e21_V_per_m2": 6.21, "asymmetry": 0.78, "Vzz_axis": "along a", "isotope": "121Sb", "quadrupole_coupling_size_MHz": 81.5, "highest_NQR_line_MHz": 22.4}, "Sb2": {"Vzz_1e21_V_per_m2": 8.37, "asymmetry": 0.41, "Vzz_axis": "along a", "isotope": "121Sb", "quadrupole_coupling_size_MHz": 110, "highest_NQR_line_MHz": 32.0}, "Sb3": {"Vzz_1e21_V_per_m2": 6.45, "asymmetry": 0.6, "Vzz_axis": "along a", "isotope": "121Sb", "quadrupole_coupling_size_MHz": 84.6, "highest_NQR_line_MHz": 23.9}, "Sb4": {"Vzz_1e21_V_per_m2": 6.79, "asymmetry": 0.54, "Vzz_axis": "along a", "isotope": "121Sb", "quadrupole_coupling_size_MHz": 89.2, "highest_NQR_line_MHz": 25.4}}}, "structure": {"cell": {"a": 5.722, "b": 14.609, "c": 8.471}, "sites": [["Hf", "2a", 0, 0, 0], ["Hf", "8f", 0.25, 0.1669, 0.2447], ["Zr", "2b", 0.5, 0, 0.4866], ["Zr", "4d", 0, 0.1267, 0.6182], ["Zr", "4e", 0.5, 0.1272, 0.8727], ["Sb", "2a", 0, 0, 0.3559], ["Sb", "2b", 0.5, 0, 0.1323], ["Sb", "4d", 0, 0.1934, 0.939], ["Sb", "4e", 0.5, 0.1935, 0.5512]], "relaxed_in": "r²SCAN", "starting_structure": "a calculated one from the Alexandria database"}, "ground_state": {"method": "r²SCAN", "program": "dft", "energy_above_hull_meV_per_atom": 49, "magnetic_order": "ferromagnetic", "kind_of_order_is_decided_in_this_method": false}, "notes_on_the_results": {"notes": ["By Löwdin's projections, Sb2's p orbital along the axis of Vzz holds 1.19 electrons, and the two across it 1.23 each on average; Sb3's p orbital along the axis of Vzz holds 1.19 electrons, and the two across it 1.23 each on average; Sb4's p orbital along the axis of Vzz holds 1.19 electrons, and the two across it 1.23 each on average. These counts move charge from anions to cations, so they compare only between sites with like neighbours, and to about 0.03 electron. In our tests an imbalance of under 0.2 electron followed the gradient poorly.", "At Hf1, Hf2, Zr1, Zr2 and Zr3, a coarser mesh of k-points may change the gradient by up to a quarter, or by 0.04 × 10²¹ V/m² where it is small.", "The remaining notes are on the crystal's structure and ground state.", "The magnetic order is undecided, since the lowest states are too close to rank with confidence. DFT often gives a metal weak moments that the real one lacks, so this one's may not be real."]}, "run_times": {"this_property": ["r²SCAN single point with electric field gradients, 2 runs (16 atoms, spin-polarised): 4.7 min (240 k-points) and 5.8 min (576 k-points) on 16 vCPUs (Intel Xeon).", "r²SCAN single point (16 atoms, 324 k-points, spin-polarised): 4.5 min on 16 vCPUs (Intel Xeon).", "Together these used 4.0 vCPU-hours."]}}